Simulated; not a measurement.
{"formula": "KNaSe3", "space_group": "Cmc2_1", "property": "spin–orbit splittings at the band edges", "method": {"name": "r²SCAN with spin–orbit coupling", "program": "dft", "known_error": "In our tests on 11 semiconductors with no atom heavier than tellurium, r²SCAN's split-off energies were typically 5% under the measured ones (in Carrier and Wei, arXiv:cond-mat/0403409), while its gaps are usually too narrow, and its spin splittings have had only one test against measurement (Sakano et al., arXiv:1205.3005)."}, "notes": ["The bands, and so the gap, were made self-consistent with spin–orbit coupling, with no atom moved.", "Coordinates of k are in the reciprocal axes of the conventional cell."], "caution": "The crystal's structure or ground state is in some doubt; see the notes after the results.", "structure": {"cell": {"a": 7.593, "b": 9.609, "c": 7.421}, "sites": [["K", "4a", 0, 0.0769, 0], ["Na", "4a", 0, 0.3975, 0.2177], ["Se", "4a", 0, 0.2962, 0.6442], ["Se", "8b", 0.2422, 0.3368, 0.8442]], "relaxed_in": "r²SCAN+rVV10", "starting_structure": "a calculated one, made by putting other elements into a structure from the Materials Project or the Crystallography Open Database and relaxing it with the learned potential PET-OMat"}, "values": {"r²SCAN_gap_without_the_coupling_eV": 1.06, "r²SCAN_gap_with_the_coupling_eV": 1.05, "valence_top_at": "near k = (0.58, 0.17, 0)", "conduction_bottom_at": "zone-boundary point k = (0, 1, 0)", "valence_spin_splitting_meV": 12, "conduction_spin_splitting_meV": 0, "conduction_spin_splitting_coefficient_α_eV_Å": 0.06}, "ground_state": {"method": "r²SCAN+rVV10", "program": "dft", "energy_above_hull_meV_per_atom": 21, "magnetic_order": "none"}, "notes_on_the_results": {"notes": ["Without the coupling, neither edge is a threefold level that lies clear of the other bands, so no split-off energy is given.", "Spins at the valence edge: the band's two branches lie 12 meV apart. The edge is a valley away from the k-points at which time reversal makes them meet, so it has no linear coefficient. Of such points the band comes nearest to the edge at the zone-boundary point k = (0.5, 0.5, 0), 7.5 meV lower, near which its branches part by 2αk, with α of 0.06 eV Å along [1 2 0] and under 0.05 across it.", "Spins at the conduction edge: the band's two branches lie within 1 meV of each other. Near the zone-boundary point k = (0, 1, 0) they part by 2αk, with a linear coefficient α of 0.06 eV Å along [1 0 0] and next to nothing across it. The spins keep mostly to one axis, along [0 1 0]. Their component along it makes up 98% of their squared length, with each direction of k weighted by its splitting squared. Rashba's pattern makes up 65% of the spins' squared length, with the same weights.", "The remaining notes are on the crystal's structure and ground state.", "The crystal's relaxation moved far from the starting structure.", "At its size, the gap in r²SCAN+rVV10 is typically 20 to 40% too narrow, by our tests, and can be under half the real one."]}, "run_times": {"this_property": ["r²SCAN single point, 2 runs (10 atoms): 11 s (36 k-points) and 22 s (144 k-points) on 4 vCPUs (Intel Xeon).", "r²SCAN single point with band energies, 3 runs (10 atoms, 36 k-points): from 13 s (bands at 54 k-points) to 24 s (bands at 10 k-points) on 4 vCPUs, summing to 56 s.", "r²SCAN+SOC single point with band energies (10 atoms, 36 k-points, with a search for the band edges over many further k-points): 20 s on 16 vCPUs (AMD EPYC).", "Together these used 11 vCPU-minutes."]}}